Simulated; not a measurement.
{"formula": "MnAgAu6", "space_group": "Amm2", "property": "relaxed structure and formation energy", "method": {"name": "r²SCAN", "program": "dft", "known_error": "On magnetic metals in our tests, it missed measured formation enthalpies by 0.08 eV per atom and volumes by 2% on average. Its competing phases and elements may have used any of our builds. Put on one zero, their energies agreed within 0.13 meV per atom in nine of ten, but about one magnetic run in fifty ended in another state."}, "notes": ["A learned potential took the relaxation's first steps, and DFT finished it. No distortion of lower symmetry was looked for, except any that an order of spins or orbitals brings, so the crystal may be unstable against one.", "The values with spin–orbit coupling rest on a further run, with no atom moved and the spins started along c. All the others leave it out.", "The hull is built from a list of measured and predicted phases of these elements, in the same method. Most of those were relaxed by a learned potential and then loosely by DFT, which in a few left the potential's cell as it was.", "In our tests the cohesive energies of 22 transition metals missed by 0.4 eV per atom on average, and a compound carries its elements' errors in proportion.", "The states at the Fermi level are averaged over about 0.1 eV.", "A label such as Au1 counts that element's sites, in the structure's order.", "The formation energy is relative to antiferromagnetic δ-Mn (lower in r²SCAN than its usual form), fcc Ag and fcc Au.", "Our list of phases has no other structure of this formula, so none was compared.", "r²SCAN can give a metal moments that are too large, or that the real one lacks, and can choose the wrong order."], "values": {"formation_energy_eV_per_atom": -0.09, "energy_above_hull_meV_per_atom": 59, "cohesive_energy_eV_per_atom": 3.42, "band_gap_eV": 0.0, "states_at_fermi_level_per_eV_per_atom": 0.34, "unenhanced_sommerfeld_coefficient_mJ_per_K2_per_mol_of_atoms": 0.79, "density_g_per_cm3": 16.11, "volume_Å3_per_atom": 17.32, "magnetic_order": "antiferromagnetic", "kind_of_order_is_decided_in_this_method": true, "net_moment_μB_per_formula_unit": 0.0, "formation_energy_with_spin_orbit_eV_per_atom": -0.095, "band_gap_with_spin_orbit_eV": 0.0, "states_at_fermi_level_with_spin_orbit_per_eV_per_atom": 0.34, "dimensions_of_bonding": 3, "is_polar": true, "nearest_neighbours_Å": {"Au–Au": 2.85, "Ag–Au": 2.88, "Mn–Au": 2.88}, "neighbours": {"Mn": "10 Au (2 at 2.88, 4 at 2.89 and 4 at 2.90 Å) and 2 Ag at 2.93 Å [anticuboctahedron]", "Ag": "10 Au at 2.88 to 2.91 Å and 2 Mn at 2.93 Å [anticuboctahedron]", "Au1": "10 Au (2 at 2.85, 4 at 2.92 and 4 at 2.93 Å) and 2 Mn at 2.89 Å [anticuboctahedron]", "Au2": "10 Au at 2.88 to 2.93 Å and 2 Ag at 2.90 Å [anticuboctahedron]", "Au3": "2 Mn at 2.88 and 2.89 Å, 2 Ag at 2.88 and 2.89 Å and 8 Au (4 at 2.91, 2 at 2.92 and 2 at 2.93 Å) [anticuboctahedron]", "Au4": "8 Au at 2.85 to 2.97 Å, 2 Mn at 2.90 Å and 2 Ag at 2.91 Å [anticuboctahedron]"}, "lowest_mixture_of_other_formulas": [{"formula": "MnAu4", "space_group": "I4/m", "share_of_atoms": 0.625, "formation_energy_eV_per_atom": -0.199, "structure_is_from": "the Materials Project"}, {"formula": "Ag2Au3", "space_group": "P4/m", "share_of_atoms": 0.208, "formation_energy_eV_per_atom": -0.071, "structure_is_from": "OQMD"}, {"formula": "AgAu3", "space_group": "Pm-3m", "share_of_atoms": 0.167, "formation_energy_eV_per_atom": -0.06, "structure_is_from": "the Materials Project"}], "energy_above_that_mixture_meV_per_atom": 59}, "structure": {"cell": {"a": 4.748, "b": 5.866, "c": 9.952}, "sites": [["Mn", "2a", 0, 0, 0], ["Ag", "2a", 0, 0, 0.5003], ["Au", "2b", 0.5, 0, 0.1658], ["Au", "2b", 0.5, 0, 0.6674], ["Au", "4d", 0, 0.2502, 0.7509], ["Au", "4e", 0.5, 0.2472, 0.9194]], "relaxed_in": "r²SCAN", "before_relaxation": {"source": "a calculated one from the Alexandria database", "space_group": "Amm2", "cell": {"a": 4.757, "b": 5.991, "c": 9.998}, "sites": [["Mn", "2a", 0, 0, 0], ["Ag", "2a", 0, 0, 0.4988], ["Au", "2b", 0.5, 0, 0.1687], ["Au", "2b", 0.5, 0, 0.6694], ["Au", "4d", 0, 0.2499, 0.7496], ["Au", "4e", 0.5, 0.2458, 0.9222]]}}, "run_times": {"relaxation_and_ground_state": ["The learned potential PET-OMat, first guess at the structure, which DFT may not use (8 atoms): 12 s on 4 vCPUs (Intel Xeon).", "r²SCAN single point, 4 runs (8 atoms, spin-polarised): from 16 s (72 k-points) to 38 s (384 k-points, light settings) on 4 vCPUs (AMD EPYC), summing to 92 s.", "r²SCAN single point, 7 runs (spin-polarised): from 19 s (16 atoms, 180 k-points, light settings) to 33 s (16 atoms, 192 k-points, light settings) on 16 vCPUs (AMD EPYC), summing to 3.0 min.", "r²SCAN relaxation (8 atoms, 256 k-points, spin-polarised, 5 steps): 19 s on 16 vCPUs (AMD EPYC).", "r²SCAN single point with band energies (16 atoms, 336 k-points, bands at 174 k-points, spin-polarised): 67 s on 16 vCPUs (AMD EPYC).", "r²SCAN single point with density of states (16 atoms, 90 k-points, 720-point k-mesh for the density of states, spin-polarised): 54 s on 16 vCPUs (AMD EPYC).", "r²SCAN+SOC single point with density of states (16 atoms, 90 k-points, 720-point k-mesh for the density of states): 1.8 min on 16 vCPUs (AMD EPYC).", "Together these used 2.0 vCPU-hours."]}}